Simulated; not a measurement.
{"material": "CuPd(110) on Ta-ended TaN(0001) (ε-TaN structure)", "family": "metal films on conducting carbides and nitrides", "design": {"metal": "CuPd(110)", "substrate": "epsilon-TaN(0001):Ta"}, "interface": "CuPd(110) on Ta-ended TaN(0001) (ε-TaN structure)", "metal_structure": "caesium chloride", "model": "A clean film on a clean face, at 0 K. It is strained to a common cell with at least six of its atoms to a layer, and never to a smaller one or a multiple of that, even where the two lattices match, so it usually meets the face at many different sites. The work of adhesion is the work to part them, or twice the metal's surface energy if that is less. The contact angle follows from it by the Young–Dupré equation.", "method": "r²SCAN+rVV10 with PAW at 450 eV, in the DFT code. The learned potential PET-MAD searched for the face's reconstruction and the film's placing, and DFT relaxed the lowest that it found, with the ceramic's lower half held and the film's outer layers rigid. There is no dipole correction. Each material's crystal and surface energy, and an insulator's band edges, were calculated once beforehand, and aren't among this design's timed runs.", "check_against_measurements": {"summary": "The work of adhesion was compared with published wetting, mostly read at second hand (Samsonov 1980, Xiao 1996, Nicholas 1998, Frage 2002, and others). Nearly all is of liquid drops, whose works were divided by 0.78, the median ratio of the liquids' measured tensions to the calculated surface energies. Only six pairs on these crystals were scored, too few for a verdict. Changes between Ag, Cu, Co and Ni on TiN were 0.89 J/m² off, against 1.68 for predicting none. The one change of substrate was 2.7 J/m² off, against a single doubtful angle for Co on ZrN, so the least change is supported only for a change of metal. On TiN and TiC, Ag, Cu, Co and Sn came out 0.5 to 1.2 J/m² too high. Pairs that reacted in the laboratory or were disputed were left out, though some are allowed here, such as Co on TiC. The angle was not scored, and the height is unchecked. Those six are all on the rock salt structure. Two that were found later, Cu on Mo₂C and Ag on Ti₂SnC, were missed by 0.1 and 0.2 J/m². The second was calculated to wet fully, so its value is just twice silver's surface energy. The other structures are unchecked, as are films of Sb, Bi and compounds.", "properties": {"work of adhesion": {"bar": "missed, with an error in a change of 1.30 J/m² where at most 0.45 was allowed, on 4 independent changes where 8 were needed", "least_change_taken_as_resolved": "1.5 J/m²"}}}, "warnings": ["This face's ending names its highest atoms, or an ionic crystal's highest cation, which needn't make up its whole outer plane.", "The film is perfectly ordered, and none of its elements is let gather at a face. Its contact angle is only formal."], "caution": "Some of these results are doubtful; see the notes after them.", "work_of_adhesion_J_per_m2": 3.9, "work_to_part_J_per_m2": 5.13, "work_to_part_before_sides_relax_J_per_m2": 5.81, "work_to_part_by_PET_MAD_J_per_m2": 4.74, "given_back_as_sides_relax_J_per_m2": {"film": 0.65, "ceramic": 0.03}, "contact_angle_degrees": 0, "metal_surface_energy_J_per_m2": 1.95, "ceramic_surface_energy_mean_of_both_faces_J_per_m2": 3.96, "first_layer_above_highest_ceramic_atom_angstrom": 1.95, "first_layer_to_nearest_ceramic_atom": {"Cu–Ta": {"least_angstrom": 2.5, "mean_angstrom": 2.59, "film_atoms": 11, "film_atoms_near_the_least": 11, "near_means_within_angstrom": 0.35}, "Cu–N": {"least_angstrom": 3.38, "mean_angstrom": 3.67, "film_atoms": 11, "film_atoms_near_the_least": 7, "near_means_within_angstrom": 0.35}, "Pd–Ta": {"least_angstrom": 2.55, "mean_angstrom": 2.63, "film_atoms": 11, "film_atoms_near_the_least": 11, "near_means_within_angstrom": 0.35}, "Pd–N": {"least_angstrom": 3.26, "mean_angstrom": 3.49, "film_atoms": 11, "film_atoms_near_the_least": 7, "near_means_within_angstrom": 0.35}}, "in_the_top_angstrom_of_a_cell_of_the_bare_face": "2 Ta", "area_angstrom2": 139.9, "film_principal_strains": [0.0441, -0.0208], "angle_as_laid_between_film_shortest_in_plane_bond_and_face_shortest_repeat_degrees": 0.0, "k_mesh": [5, 1, 1], "crystals": ["TaN is indexed in P-62m, with a = 5.189 Å, c = 2.904 Å, as DFT relaxed it. It started from the Crystallography Open Database's entry 2106407, which PET-MAD relaxed first.", "CuPd is indexed in Pm-3m, with a = 2.966 Å, as DFT relaxed it. It started from the Crystallography Open Database's entry 9008813, which PET-MAD relaxed first."], "structure_relaxed_by_PET_MAD": {"cell_angstrom": [[5.189, 0.0, 0.0], [0.0, 26.963, 0.0], [0.0, 0.0, 26.57]], "elements": ["Ta", "Ta", "Ta", "Ta", "Ta", "Ta", "N", "N", "N", "N", "N", "N", "N", "N", "N", "N", "N", "N", "N", "N", "N", "N", "N", "N", "Ta", "Ta", "Ta", "Ta", "Ta", "Ta", "Ta", "Ta", "Ta", "Ta", "Ta", "Ta", "Ta", "Ta", "Ta", "Ta", "Ta", "Ta", "N", "N", "N", "N", "N", "N", "N", "N", "N", "N", "N", "N", "N", "N", "N", "N", "N", "N", "Ta", "Ta", "Ta", "Ta", "Ta", "Ta", "Ta", "Ta", "Ta", "Ta", "Ta", "Ta", "Ta", "Ta", "Ta", "Ta", "Ta", "Ta", "N", "N", "N", "N", "N", "N", "N", "N", "N", "N", "N", "N", "N", "N", "N", "N", "N", "N", "Ta", "Ta", "Ta", "Ta", "Ta", "Ta", "Ta", "Ta", "Ta", "Ta", "Ta", "Ta", "Pd", "Pd", "Pd", "Pd", "Pd", "Pd", "Pd", "Pd", "Pd", "Pd", "Pd", "Cu", "Cu", "Cu", "Cu", "Cu", "Cu", "Cu", "Cu", "Cu", "Cu", "Cu", "Pd", "Pd", "Pd", "Pd", "Pd", "Pd", "Pd", "Pd", "Pd", "Pd", "Pd", "Cu", "Cu", "Cu", "Cu", "Cu", "Cu", "Cu", "Cu", "Cu", "Cu", "Cu", "Pd", "Pd", "Pd", "Pd", "Pd", "Pd", "Pd", "Pd", "Pd", "Pd", "Pd", "Cu", "Cu", "Cu", "Cu", "Cu", "Cu", "Cu", "Cu", "Cu", "Cu", "Cu", "Pd", "Pd", "Pd", "Pd", "Pd", "Pd", "Pd", "Pd", "Pd", "Pd", "Pd", "Cu", "Cu", "Cu", "Cu", "Cu", "Cu", "Cu", "Cu", "Cu", "Cu", "Cu"], "positions_angstrom": [[5.189, 26.963, 5.5], [2.594, 4.494, 5.5], [5.189, 8.987, 5.5], [2.594, 13.481, 5.5], [5.189, 17.975, 5.5], [2.594, 22.469, 5.5], [1.933, -0.0, 5.515], [4.527, 4.494, 5.515], [1.933, 8.987, 5.515], [4.527, 13.481, 5.515], [1.933, 17.975, 5.515], [4.527, 22.469, 5.515], [1.628, 2.819, 5.515], [4.222, 7.313, 5.515], [1.628, 11.807, 5.515], [4.222, 16.301, 5.515], [1.628, 20.794, 5.515], [4.222, 25.288, 5.515], [4.222, 1.674, 5.515], [1.628, 6.168, 5.515], [4.222, 10.662, 5.515], [1.628, 15.155, 5.515], [4.222, 19.649, 5.515], [1.628, 24.143, 5.515], [5.189, 2.996, 6.701], [2.594, 7.49, 6.701], [5.189, 11.983, 6.701], [2.594, 16.477, 6.701], [5.189, 20.971, 6.701], [2.594, 25.465, 6.701], [2.594, 1.498, 6.701], [5.189, 5.992, 6.701], [2.594, 10.486, 6.701], [5.189, 14.979, 6.701], [2.594, 19.473, 6.701], [5.189, 23.967, 6.701], [0.0, 0.0, 8.281], [2.594, 4.494, 8.281], [0.0, 8.988, 8.281], [2.594, 13.481, 8.281], [0.0, 17.975, 8.281], [2.594, 22.469, 8.281], [2.038, 0.0, 8.281], [4.632, 4.494, 8.281], [2.038, 8.988, 8.281], [4.632, 13.481, 8.281], [2.038, 17.975, 8.281], [4.632, 22.469, 8.281], [1.576, 2.729, 8.281], [4.17, 7.223, 8.281], [1.576, 11.717, 8.281], [4.17, 16.21, 8.281], [1.576, 20.704, 8.281], [4.17, 25.198, 8.281], [4.17, 1.765, 8.281], [1.576, 6.259, 8.281], [4.17, 10.752, 8.281], [1.576, 15.246, 8.281], [4.17, 19.74, 8.281], [1.576, 24.234, 8.281], [-0.006, 2.982, 9.73], [2.6, 7.488, 9.739], [-0.007, 11.995, 9.733], [2.598, 16.493, 9.731], [-0.002, 20.973, 9.702], [2.592, 25.45, 9.729], [2.592, 1.482, 9.731], [0.005, 5.985, 9.733], [2.586, 10.492, 9.738], [0.003, 14.998, 9.731], [2.588, 19.481, 9.717], [-0.0, 23.96, 9.722], [5.182, 26.932, 11.262], [2.6, 4.462, 11.239], [5.182, 8.997, 11.262], [2.582, 13.51, 11.247], [5.196, 18.01, 11.267], [2.589, 22.461, 11.276], [2.022, 26.914, 11.187], [4.632, 4.473, 11.193], [2.026, 8.986, 11.216], [4.615, 13.527, 11.189], [2.03, 18.015, 11.193], [4.613, 22.445, 11.159], [1.571, 2.704, 11.181], [4.197, 7.219, 11.208], [1.557, 11.75, 11.211], [4.189, 16.257, 11.199], [1.565, 20.726, 11.172], [4.179, 25.176, 11.181], [4.154, 1.72, 11.219], [1.607, 6.232, 11.188], [4.158, 10.76, 11.19], [1.594, 15.287, 11.197], [4.154, 19.739, 11.144], [1.572, 24.205, 11.215], [0.002, 2.94, 12.63], [2.622, 7.478, 12.645], [-0.073, 12.034, 12.633], [2.639, 16.573, 12.631], [-0.038, 20.925, 12.557], [2.637, 25.381, 12.636], [2.526, 1.406, 12.633], [5.239, 5.95, 12.633], [2.574, 10.511, 12.646], [5.206, 15.045, 12.635], [2.57, 19.539, 12.615], [5.17, 23.876, 12.605], [5.11, 18.453, 13.997], [6.604, 43.008, 14.837], [6.764, 23.96, 14.747], [8.902, 21.789, 14.508], [5.3, 26.635, 13.933], [7.758, 31.308, 13.849], [8.981, 28.95, 14.826], [4.15, 33.756, 14.863], [6.22, 38.319, 14.873], [7.667, 35.982, 14.872], [2.641, 40.68, 13.859], [6.389, 21.241, 14.757], [7.671, 18.445, 14.88], [7.838, 26.606, 14.892], [4.133, 24.366, 14.856], [6.372, 29.046, 14.849], [6.711, 33.47, 14.876], [5.134, 31.326, 14.822], [5.046, 36.114, 13.918], [5.203, 40.687, 14.845], [8.818, 38.506, 14.878], [4.035, 43.027, 14.848], [7.133, 20.056, 16.873], [3.706, 17.641, 16.908], [8.306, 25.062, 16.97], [5.17, 22.606, 16.787], [6.6, 27.524, 16.904], [8.066, 32.32, 16.81], [4.852, 29.98, 16.979], [5.954, 34.909, 16.816], [7.419, 39.774, 16.804], [4.323, 37.134, 16.815], [5.446, 42.088, 16.987], [4.547, 20.088, 16.6], [6.243, 17.639, 16.845], [5.704, 25.147, 16.78], [7.766, 22.547, 16.822], [4.047, 27.464, 16.882], [5.486, 32.453, 16.935], [7.45, 29.939, 16.848], [8.532, 34.798, 17.006], [4.796, 39.602, 16.948], [6.93, 37.274, 17.016], [8.061, 42.166, 16.866], [5.37, 18.883, 18.972], [7.257, 43.395, 18.972], [6.786, 23.785, 18.972], [8.672, 21.334, 18.972], [4.899, 26.237, 18.972], [6.314, 31.139, 18.972], [8.201, 28.688, 18.972], [4.427, 33.59, 18.972], [5.842, 38.492, 18.972], [7.729, 36.041, 18.972], [3.955, 40.944, 18.972], [6.078, 21.334, 18.972], [7.965, 18.883, 18.972], [7.493, 26.236, 18.972], [4.191, 23.785, 18.972], [5.606, 28.688, 18.972], [7.021, 33.59, 18.972], [3.719, 31.139, 18.972], [5.134, 36.041, 18.972], [6.55, 40.944, 18.972], [8.437, 38.492, 18.972], [4.663, 43.395, 18.972], [7.021, 20.109, 21.07], [3.719, 17.658, 21.07], [8.437, 25.011, 21.07], [5.134, 22.56, 21.07], [6.55, 27.462, 21.07], [7.965, 32.364, 21.07], [4.663, 29.913, 21.07], [6.078, 34.816, 21.07], [7.493, 39.718, 21.07], [4.191, 37.267, 21.07], [5.606, 42.169, 21.07], [4.427, 20.109, 21.07], [6.314, 17.657, 21.07], [5.842, 25.011, 21.07], [7.729, 22.56, 21.07], [3.955, 27.462, 21.07], [5.37, 32.364, 21.07], [7.257, 29.913, 21.07], [8.672, 34.816, 21.07], [4.899, 39.718, 21.07], [6.786, 37.267, 21.07], [8.201, 42.169, 21.07]]}, "structure_relaxed_by_DFT": {"cell_angstrom": [[5.189, 0.0, 0.0], [0.0, 26.963, 0.0], [0.0, 0.0, 26.57]], "elements": ["Ta", "Ta", "Ta", "Ta", "Ta", "Ta", "N", "N", "N", "N", "N", "N", "N", "N", "N", "N", "N", "N", "N", "N", "N", "N", "N", "N", "Ta", "Ta", "Ta", "Ta", "Ta", "Ta", "Ta", "Ta", "Ta", "Ta", "Ta", "Ta", "Ta", "Ta", "Ta", "Ta", "Ta", "Ta", "N", "N", "N", "N", "N", "N", "N", "N", "N", "N", "N", "N", "N", "N", "N", "N", "N", "N", "Ta", "Ta", "Ta", "Ta", "Ta", "Ta", "Ta", "Ta", "Ta", "Ta", "Ta", "Ta", "Ta", "Ta", "Ta", "Ta", "Ta", "Ta", "N", "N", "N", "N", "N", "N", "N", "N", "N", "N", "N", "N", "N", "N", "N", "N", "N", "N", "Ta", "Ta", "Ta", "Ta", "Ta", "Ta", "Ta", "Ta", "Ta", "Ta", "Ta", "Ta", "Pd", "Pd", "Pd", "Pd", "Pd", "Pd", "Pd", "Pd", "Pd", "Pd", "Pd", "Cu", "Cu", "Cu", "Cu", "Cu", "Cu", "Cu", "Cu", "Cu", "Cu", "Cu", "Pd", "Pd", "Pd", "Pd", "Pd", "Pd", "Pd", "Pd", "Pd", "Pd", "Pd", "Cu", "Cu", "Cu", "Cu", "Cu", "Cu", "Cu", "Cu", "Cu", "Cu", "Cu", "Pd", "Pd", "Pd", "Pd", "Pd", "Pd", "Pd", "Pd", "Pd", "Pd", "Pd", "Cu", "Cu", "Cu", "Cu", "Cu", "Cu", "Cu", "Cu", "Cu", "Cu", "Cu", "Pd", "Pd", "Pd", "Pd", "Pd", "Pd", "Pd", "Pd", "Pd", "Pd", "Pd", "Cu", "Cu", "Cu", "Cu", "Cu", "Cu", "Cu", "Cu", "Cu", "Cu", "Cu"], "positions_angstrom": [[5.189, 26.963, 5.5], [2.594, 4.494, 5.5], [5.189, 8.987, 5.5], [2.594, 13.481, 5.5], [5.189, 17.975, 5.5], [2.594, 22.469, 5.5], [1.933, -0.0, 5.515], [4.527, 4.494, 5.515], [1.933, 8.987, 5.515], [4.527, 13.481, 5.515], [1.933, 17.975, 5.515], [4.527, 22.469, 5.515], [1.628, 2.819, 5.515], [4.222, 7.313, 5.515], [1.628, 11.807, 5.515], [4.222, 16.301, 5.515], [1.628, 20.794, 5.515], [4.222, 25.288, 5.515], [4.222, 1.674, 5.515], [1.628, 6.168, 5.515], [4.222, 10.662, 5.515], [1.628, 15.155, 5.515], [4.222, 19.649, 5.515], [1.628, 24.143, 5.515], [5.189, 2.996, 6.701], [2.594, 7.49, 6.701], [5.189, 11.983, 6.701], [2.594, 16.477, 6.701], [5.189, 20.971, 6.701], [2.594, 25.465, 6.701], [2.594, 1.498, 6.701], [5.189, 5.992, 6.701], [2.594, 10.486, 6.701], [5.189, 14.979, 6.701], [2.594, 19.473, 6.701], [5.189, 23.967, 6.701], [0.0, 0.0, 8.281], [2.594, 4.494, 8.281], [0.0, 8.988, 8.281], [2.594, 13.481, 8.281], [0.0, 17.975, 8.281], [2.594, 22.469, 8.281], [2.038, 0.0, 8.281], [4.632, 4.494, 8.281], [2.038, 8.988, 8.281], [4.632, 13.481, 8.281], [2.038, 17.975, 8.281], [4.632, 22.469, 8.281], [1.576, 2.729, 8.281], [4.17, 7.223, 8.281], [1.576, 11.717, 8.281], [4.17, 16.21, 8.281], [1.576, 20.704, 8.281], [4.17, 25.198, 8.281], [4.17, 1.765, 8.281], [1.576, 6.259, 8.281], [4.17, 10.752, 8.281], [1.576, 15.246, 8.281], [4.17, 19.74, 8.281], [1.576, 24.234, 8.281], [-0.007, 2.982, 9.711], [2.601, 7.489, 9.714], [-0.005, 11.991, 9.709], [2.598, 16.493, 9.716], [0.001, 20.972, 9.693], [2.594, 25.452, 9.71], [2.591, 1.483, 9.707], [0.002, 5.987, 9.71], [2.589, 10.489, 9.717], [0.011, 14.999, 9.71], [2.596, 19.481, 9.708], [0.002, 23.96, 9.704], [5.181, 26.941, 11.236], [2.594, 4.469, 11.211], [5.181, 8.99, 11.229], [2.593, 13.498, 11.216], [5.202, 18.009, 11.247], [2.601, 22.477, 11.259], [2.022, 26.911, 11.157], [4.624, 4.479, 11.175], [2.024, 8.991, 11.174], [4.623, 13.517, 11.142], [2.036, 18.012, 11.198], [4.618, 22.446, 11.134], [1.573, 2.707, 11.155], [4.182, 7.221, 11.18], [1.567, 11.748, 11.182], [4.199, 16.245, 11.182], [1.586, 20.73, 11.158], [4.189, 25.181, 11.159], [4.152, 1.724, 11.192], [1.603, 6.232, 11.152], [4.166, 10.756, 11.178], [1.604, 15.275, 11.174], [4.162, 19.739, 11.133], [1.572, 24.211, 11.18], [0.0, 2.947, 12.592], [2.593, 7.499, 12.611], [-0.055, 12.051, 12.595], [2.662, 16.554, 12.609], [-0.0, 20.917, 12.553], [2.643, 25.368, 12.611], [2.509, 1.4, 12.595], [5.234, 5.983, 12.595], [2.581, 10.503, 12.614], [5.236, 15.009, 12.602], [2.589, 19.533, 12.612], [5.163, 23.872, 12.579], [5.068, 18.51, 14.036], [6.581, 43.013, 14.758], [6.805, 23.964, 14.691], [8.812, 21.838, 14.376], [5.363, 26.609, 13.927], [7.706, 31.28, 13.827], [8.96, 28.954, 14.743], [4.105, 33.703, 14.793], [6.213, 38.218, 14.764], [7.784, 35.988, 14.814], [2.744, 40.743, 13.84], [6.306, 21.345, 14.776], [7.687, 18.354, 14.819], [7.886, 26.609, 14.84], [4.182, 24.403, 14.817], [6.342, 29.022, 14.794], [6.687, 33.465, 14.811], [5.108, 31.323, 14.77], [5.196, 35.94, 13.887], [5.345, 40.633, 14.8], [8.812, 38.532, 14.816], [4.034, 42.978, 14.804], [7.128, 20.028, 16.75], [3.756, 17.652, 16.818], [8.322, 25.05, 16.899], [5.096, 22.614, 16.703], [6.594, 27.497, 16.812], [8.055, 32.303, 16.739], [4.848, 29.976, 16.893], [5.995, 34.923, 16.729], [7.318, 39.802, 16.664], [4.353, 37.131, 16.739], [5.434, 42.08, 16.904], [4.529, 20.102, 16.456], [6.284, 17.614, 16.789], [5.734, 25.109, 16.735], [7.702, 22.532, 16.759], [4.046, 27.466, 16.802], [5.477, 32.462, 16.86], [7.445, 29.914, 16.774], [8.574, 34.78, 16.942], [4.707, 39.604, 16.868], [6.974, 37.295, 16.937], [8.048, 42.178, 16.801], [5.369, 18.88, 18.865], [7.256, 43.392, 18.865], [6.784, 23.783, 18.865], [8.671, 21.332, 18.865], [4.898, 26.234, 18.865], [6.313, 31.136, 18.865], [8.2, 28.685, 18.865], [4.426, 33.587, 18.865], [5.841, 38.49, 18.865], [7.728, 36.039, 18.865], [3.954, 40.941, 18.865], [6.077, 21.332, 18.865], [7.964, 18.88, 18.865], [7.492, 26.234, 18.865], [4.19, 23.783, 18.865], [5.605, 28.685, 18.865], [7.02, 33.587, 18.865], [3.718, 31.136, 18.865], [5.133, 36.038, 18.865], [6.548, 40.941, 18.865], [8.435, 38.49, 18.865], [4.662, 43.392, 18.865], [7.02, 20.106, 20.962], [3.718, 17.655, 20.962], [8.435, 25.008, 20.962], [5.133, 22.557, 20.962], [6.548, 27.459, 20.962], [7.964, 32.362, 20.962], [4.662, 29.911, 20.962], [6.077, 34.813, 20.962], [7.492, 39.715, 20.962], [4.19, 37.264, 20.962], [5.605, 42.166, 20.962], [4.426, 20.106, 20.963], [6.313, 17.655, 20.963], [5.841, 25.008, 20.963], [7.728, 22.557, 20.963], [3.954, 27.459, 20.963], [5.369, 32.362, 20.963], [7.256, 29.911, 20.963], [8.671, 34.813, 20.963], [4.898, 39.715, 20.963], [6.784, 37.264, 20.963], [8.2, 42.166, 20.963]]}, "work_of_adhesion_is_capped": "The calculated work to part is larger than the metal's own work of cohesion, so the work of adhesion is the latter. The work to part is the interface's, and a margin of under about 0.1 J/m² doesn't settle which would break first.", "notes_on_the_results": {"warnings": ["The first layer's atoms have moved sideways against one another by 0.7 Å in rms, so that layer has turned or rearranged under the rest of the film, and the results are for that structure. In PET-MAD this placing takes 4.74 J/m² to part, against a median of 4.71 for all 16."]}, "run_times": ["search of a film's placings with PET-MAD (196 atoms): 262 s on 16 vCPUs (AMD EPYC).", "r²SCAN+rVV10 relaxation of a slab, 6 runs (88 to 196 atoms): 110 to 2,433 s each on 16 vCPUs (AMD EPYC, Intel Xeon)."]}